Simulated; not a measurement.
{"formula": "Na(BF4)2", "space_group": "C2/m", "property": "refractive index and optical absorption", "method": {"name": "r²SCAN+rVV10 by independent particles, moved to HSE06's gap, without excitons, local fields, phonons or spin–orbit coupling", "program": "dft", "known_error": "We have no test on magnets, and in our tests on 54 other crystals with direct gaps over 1.2 eV, it missed the refractive index measured below the gap by 3% on average."}, "notes": ["The onsets share the error of HSE06's gap. We have no test on such magnets, and in our tests on 44 magnetic insulators of 3d metals HSE06 missed the measured gap by 0.7 eV on average.", "The remaining notes are on the crystal's structure and ground state.", "Where the moments lie on non-metals, the gap in r²SCAN+rVV10 can be far narrower than a hybrid functional's.", "r²SCAN+rVV10 can choose the wrong magnetic order, or give one to a crystal that really has none."], "caution": "Some of these results are doubtful; see the notes after them.", "values": {"refractive_index_at_long_wavelengths": 1.47, "electronic_permittivity": 2.19, "refractive_index_at_589_nm": 1.54, "refractive_index_at_589_nm_by_polarisation": {"along b": 1.32, "at 5° from a": 1.38, "nearly perpendicular to the ab plane": 1.93}, "birefringence_at_long_wavelengths": 0.423, "birefringence_at_589_nm": 0.613, "abbe_number": 5.8, "onset_of_direct_absorption_at_1_per_μm_eV": 2.93, "onset_above_band_gap_eV": 0.12, "onset_of_direct_absorption_at_10_per_μm_eV": 3.18, "direct_absorption_at_589_nm_per_μm": 0, "efficiency_of_an_ideal_solar_cell_0.5_μm_thick_by_direct_absorption_percent": 5.3}, "structure": {"cell": {"a": 7.059, "b": 7.386, "c": 5.47, "beta": 111.25}, "sites": [["Na", "2a", 0, 0, 0], ["B", "4i", 0.2549, 0, 0.6853], ["F", "4i", 0.2282, 0, 0.4235], ["F", "4i", 0.482, 0, 0.8118], ["F", "8j", 0.1836, 0.1528, 0.7656]], "relaxed_in": "r²SCAN+rVV10", "starting_structure": "a calculated one from the Alexandria database"}, "ground_state": {"method": "r²SCAN+rVV10", "program": "dft", "energy_above_hull_meV_per_atom": 75, "magnetic_order": "ferromagnetic", "kind_of_order_is_decided_in_this_method": false}, "notes_on_the_results": {"notes": ["Every transition is moved up by 1.69 eV, which makes the least direct gap 2.83 eV, as in HSE06. The band gap in HSE06 is 2.81 eV, and without phonons nothing is absorbed between the two.", "The transition across r²SCAN+rVV10's least direct gap, at Γ, is forbidden or nearly so: its Kane energy 2|p|²/m is under 0.01 eV. No transition at that point up to 3.0 eV higher has a mean Kane energy of 1 eV.", "Some polarisation reaches 1 per μm at 2.87 eV, and at 3.14 eV all of them do, a spread of 0.26 eV. The first polarisation lies along b and the last at 6° from a, 90° apart. In between, the strongest absorption falls back to 1.6 per μm, at 2.96 eV.", "Up to 10 eV, the mean ε₂, smoothed by 0.1 eV, has peaks of 3.8 at 3.4 eV, 1.1 at 4.5 eV, 1.0 at 5.3 eV and 0.17 at 7.3 eV.", "The mean indices, the absorption, its onsets and the efficiency are from n and k averaged over the three principal polarisations, whose permittivities are the eigenvalues of the complex tensor. The electronic permittivity is the mean of those eigenvalues in the static limit, and so needn't be the mean index squared.", "Sunlight (AM1.5G) offers 3.0 mA/cm² above the band gap of 2.81 eV, of which a film 500 nm thick on a mirror, with no reflection at its front, absorbs 2.3. With only the radiative loss of a perfect absorber with that gap, a film's efficiency would be 5.3%. That is as uncertain as the absorption near the edge.", "At photon energies where a polarisation has a negative ε₁ and an ε₂ under 0.05, it reflects light and hardly absorbs it, so its k counts as zero in the absorption, the onsets and the efficiency.", "The shift exceeds the gap that it corrects, so the strength of the absorption near the edge is uncertain. Where that absorption is strong, the index is uncertain too, even at long wavelengths. In a magnet one shift for all transitions is crude, and those within an ion's own shell, which colour many such crystals, are missing. Local fields would lower the index and the absorption most for light polarised perpendicular to its chains.", "The remaining notes are on the crystal's structure and ground state.", "Started from a learned potential's guess instead, DFT relaxes the crystal into another form, with space group R-3m and 11.72 Å³ per atom, which is 11 meV per atom lower, and which the energy above the hull doesn't count.", "The magnetic order is undecided, since the lowest states are too close to rank with confidence."]}, "run_times": {"this_property": ["HSE06 single point with band energies (11 atoms, 48 k-points, bands at 3 k-points, spin-polarised): 16 s on 16 vCPUs (Intel Xeon).", "r²SCAN+rVV10 single point with independent-particle optics (11 atoms, 288 k-points, 72-point k-mesh for the optics, 67 bands, k·p interpolation between the k-points, spin-polarised): 36 s on 16 vCPUs (Intel Xeon).", "r²SCAN+rVV10 single point with independent-particle optics (11 atoms, 288 k-points, 1 k-point for the optics, 15 empty bands, spin-polarised): 20 s on 16 vCPUs (Intel Xeon).", "Together these used 19 vCPU-minutes."]}}